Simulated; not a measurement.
{"formula": "NaZnAlF6", "space_group": "P-31c", "property": "Bader charges", "method": {"name": "r²SCAN, with Bader's analysis of the density", "program": "our DFT code", "known_error": "In our tests on over 100 crystals, our DFT code's and VASP's mean charges of an element differed by 0.01 e in the median, and by about 0.3 e at most, in perchlorates, where our DFT code's match a calculation with all the electrons."}, "notes": ["A Bader charge is not an oxidation state: in a salt it's usually smaller, and in an alloy it also counts how the atoms share the space.", "Our own script averages the atoms' charges, and gives any maximum of the density on a bond between two like atoms of a non-metal or metalloid to those atoms.", "The remaining notes are on the crystal's structure and ground state.", "The gap of a halide in r²SCAN is typically 25 to 35% too narrow, by our tests."], "structure": {"cell": {"a": 5.107, "c": 9.558}, "sites": [["Na", "2b", 0, 0, 0], ["Zn", "2c", "1/3", "2/3", 0.25], ["Al", "2d", "2/3", "1/3", 0.25], ["F", "12i", 0.0319, 0.3811, 0.6434]], "relaxed_in": "r²SCAN", "starting_structure": "a calculated one from the Alexandria database"}, "values": {"mean_charges_e": {"Na": 0.92, "Zn": 1.52, "Al": 2.63, "F": -0.85}, "mean_basin_volumes_Å3": {"Na": 8.4, "Zn": 8.8, "Al": 3.0, "F": 14.6}}, "ground_state": {"method": "r²SCAN", "program": "our DFT code", "energy_above_hull_meV_per_atom": 5, "magnetic_order": "none"}, "run_times": {"this_property": ["Our DFT code, r²SCAN single point with Bader charges (18 atoms, 256 k-points): 19 s on 4 vCPUs (AMD EPYC)."]}}